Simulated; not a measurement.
{"formula": "TlGdZnS3", "space_group": "Cmcm", "property": "relaxed structure and formation energy", "method": {"name": "r²SCAN+rVV10", "program": "our DFT code"}, "notes": ["A learned potential took the relaxation's first steps, and DFT finished it. No distortion of lower symmetry was looked for, except any that an order of spins or orbitals brings, so the crystal may be unstable against one.", "The values with spin–orbit coupling rest on a further run, with no atom moved and the spins started along c. All the others leave it out. In our tests on six compounds, our DFT code and VASP differed by 0.01 eV per atom on average in the coupling's effect on the formation energy.", "The hull is built from a list of measured and predicted phases of these elements, in the same method. Most of those were relaxed by a learned potential and then loosely by DFT, which in a few left the potential's cell as it was.", "Without spin–orbit coupling, which lowers free atoms of Tl, Pb, Bi and Po, the cohesive energy is too high.", "A label such as S1 counts that element's sites, in the structure's order.", "Our list of phases has no other structure of this formula, so none was compared.", "Its gap is called direct or indirect in the zone of the magnetic cell, which is twice as large as the crystal's primitive cell and folds its bands.", "The gap in r²SCAN+rVV10 is typically 20 to 30% too narrow, by our tests.", "r²SCAN+rVV10 can choose the wrong magnetic order, or give one to a crystal that really has none."], "structure": {"cell": {"a": 3.979, "b": 13.916, "c": 10.596}, "sites": [["Tl", "4c", 0, 0.2548, 0.25], ["Gd", "4a", 0, 0, 0], ["Zn", "4c", 0, 0.5404, 0.25], ["S", "4c", 0, 0.9403, 0.25], ["S", "8f", 0, 0.3722, 0.5658]], "relaxed_in": "r²SCAN+rVV10", "before_relaxation": {"source": "a calculated one from the Open Quantum Materials Database", "space_group": "Cmcm", "cell": {"a": 4.004, "b": 14.256, "c": 10.659}, "sites": [["Tl", "4c", 0, 0.2534, 0.25], ["Gd", "4a", 0, 0, 0], ["Zn", "4c", 0, 0.5392, 0.25], ["S", "4c", 0, 0.9399, 0.25], ["S", "8f", 0, 0.3747, 0.5654]]}}, "values": {"formation_energy_eV_per_atom": -1.402, "energy_above_hull_meV_per_atom": 51, "cohesive_energy_eV_per_atom": 4.33, "band_gap_eV": 2.56, "gap_is_direct": false, "least_direct_gap_eV": 2.6, "density_g_per_cm3": 5.92, "volume_Å3_per_atom": 24.44, "magnetic_order": "antiferromagnetic", "kind_of_order_is_decided_in_this_method": true, "net_moment_μB_per_formula_unit": 0.0, "formation_energy_with_spin_orbit_eV_per_atom": -1.374, "band_gap_with_spin_orbit_eV": 2.46, "dimensions_of_bonding": 3, "is_polar": false, "nearest_neighbours_Å": {"Zn–S": 2.3, "Gd–S": 2.76, "Tl–S": 3.26}, "neighbours": {"Tl": "8 S (2 at 3.26, 4 at 3.30 and 2 at 3.72 Å) and 2 Zn at 3.59 Å [1 more S at 4.38 Å]", "Gd": "6 S (4 at 2.76 and 2 at 2.78 Å) [GdS₆ octahedron]", "Zn": "4 S (2 at 2.30 and 2 at 2.43 Å) [ZnS₄ tetrahedron, angles 108 to 116°]", "S1": "2 Zn at 2.43 Å (110° apart), 2 Gd at 2.78 Å and 2 Tl at 3.26 Å", "S2": "1 Zn at 2.30 Å, 2 Gd at 2.76 Å and 3 Tl (2 at 3.30 and 1 at 3.72 Å)"}, "shortest_distances_of_other_pairs_Å": {"Gd–Zn": 3.36, "Tl–Tl": 3.98, "Gd–Gd": 3.98, "Zn–Zn": 3.98}, "lowest_mixture_of_other_formulas": [{"formula": "TlGdS2", "space_group": "R-3m", "share_of_atoms": 0.667, "formation_energy_eV_per_atom": -1.693, "structure_is_from": "the Materials Project"}, {"formula": "ZnS", "space_group": "F-43m", "share_of_atoms": 0.333, "formation_energy_eV_per_atom": -0.973, "structure_is_from": "the Materials Project"}], "energy_above_that_mixture_meV_per_atom": 51}, "notes_on_the_results": {"notes": ["Through its 8 S, Tl shares faces with 2 Tl, edges with 4 Tl, 6 Gd and 3 Zn, and corners with 4 Gd and 4 Zn. Through its 6 S, Gd shares edges with 6 Tl, 2 Gd and 4 Zn, and corners with 4 Tl and 2 Gd (Gd–S–Gd 145°). Through its 4 S, Zn shares edges with 3 Tl and 4 Gd, and corners with 4 Tl and 2 Zn (Zn–S–Zn 110°).", "The formation energy is relative to hcp Tl, ferromagnetic hcp Gd, hcp Zn and orthorhombic S₈."], "on_the_method": {"known_error": "On compounds with a large volume per atom in our tests, it missed measured formation enthalpies by 0.06 eV per atom and volumes by 1.7% on average. Its competing phases and elements may have used any of our builds. Put on one zero, their energies agreed within 0.13 meV per atom in nine of ten, but about one magnetic run in fifty ended in another state."}}, "run_times": {"relaxation_and_ground_state": ["The learned potential PET-OMat, first guess at the structure, which DFT may not use (12 atoms): 11 s on 4 vCPUs (Intel Xeon).", "Our DFT code, r²SCAN+rVV10 single point, 4 runs (12 atoms, 48 k-points, spin-polarised): from 13 s (light settings) to 16 s on 4 vCPUs (Intel Xeon), summing to 57 s.", "Our DFT code, r²SCAN+rVV10 single point, 7 runs (24 atoms, 24 k-points, spin-polarised, light settings): 6 to 11 s each on 16 vCPUs, summing to 54 s.", "Our DFT code, r²SCAN+rVV10 relaxation, 3 runs (spin-polarised): from 14 s (12 atoms, 144 k-points, 2 steps) to 30 s (24 atoms, 72 k-points, 2 steps) on 16 vCPUs, summing to 64 s.", "Our DFT code, r²SCAN+rVV10 single point with band energies, 4 runs (24 atoms, spin-polarised): from 8 s (12 k-points, bands at 13 k-points) to 55 s (72 k-points, bands at 70 k-points) on 16 vCPUs, summing to 2.0 min.", "Our DFT code, r²SCAN+rVV10+SOC single point with band energies (24 atoms, 12 k-points, bands at 13 k-points): 53 s on 16 vCPUs (Intel Xeon).", "Together these used 83 vCPU-minutes."]}}